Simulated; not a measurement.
{"material": "I4/mmm Pa(101) on C2/m CuAl(10-1)", "family": "joints between two conductors", "design": {"substrate": "CuAl", "film": "Pa", "fit": 1}, "method": "One abrupt interface between two stoichiometric slabs in vacuum, at 0 K, with the film strained to the substrate. Indices are on the axes of each space group's standard setting. Each crystal was relaxed beforehand in r²SCAN+rVV10 in VASP. The learned potential PET-MAD ranked its faces and endings, and with D3 chose the arrangement, and but for magnetic metals and some other magnets set the film's thinning and inner displacements and each slab's far face, which DFT holds as they are. r²SCAN+rVV10 in our DFT code (PAW, 480 eV, dipole correction) relaxed up to 6 Å on each side of the interface, and the same atoms of each slab alone, for up to three pairs of endings. The values are those of the pair with the highest work of separation less the cost of its two cuts, which is the potential's less what the bare slabs gain in DFT.", "check_against_measurements": {"summary": "The works were compared with published values for 30 pairs. The 6 pairs of solid elements, whose values rest on estimated surface energies, were 0.27 J/m² off (root mean square), but the 24 of a metal on a carbide, nitride or boride, mostly measured as liquid drops and then raised by 28% (the median by which the solid metals' calculated surface energies exceed their liquids' measured surface tensions), were 1.3 J/m² too high on average, and their differences hardly beat predicting none (1.15 against 1.26 J/m²). The work functions of 41 faces, nearly all of elements, were 0.31 eV off, and 0.11 eV too low on average. Works between other compounds, and the distance, are unchecked. About a fifth of the library was added after this comparison: most of its magnets, ordered alloys and semimetals, every crystal of over 24 atoms, and those with Pr, Nd or a noble gas.", "properties": {"work of separation": {"bar": "missed, with an error in a change of 1.18 J/m², against a bar of 0.45 and 1.44 for predicting no change", "least_change_taken_as_resolved": "1.45 J/m²"}, "contact potential": {"bar": "missed, with an error in a change of 0.41 eV, against a bar of 0.30 and 0.82 for predicting no change", "least_change_taken_as_resolved": "0.45 eV"}}}, "warnings": ["Nothing tests how far the two crystals would react in time, or whether this interface could be grown. Other faces, endings or oxygen contents can give very different values."], "substrate": {"formula": "CuAl", "space_group": "C2/m", "lattice_lengths_A": [11.932, 4.062, 6.834], "face": "(10-1)", "cells_in_the_ending": 1, "outer_planes_before_relaxing": "Al, CuAl at 0.9 Å, Al at 1.3 Å, Cu₃Al at 2.1 Å", "on_the_relaxed_bare_face": "each element's outermost atom lies at a depth of 0.0 Å for Al and 0.8 Å for Cu", "bare_work_function_eV": 4.4}, "film": {"formula": "Pa", "space_group": "I4/mmm", "lattice_lengths_A": [3.911, 3.911, 3.18], "face": "(101)", "cells_in_the_ending": 1, "outer_planes_before_relaxing": "Pa, Pa at 2.5 Å", "note": "The lattice lengths are the unstrained crystal's, and the bare levels the strained film's.", "bare_work_function_eV": 3.55}, "fit": "4 cells of Pa(101) on 1 of CuAl(10-1), with [010] along [010], in 39.8 Å² and 60 atoms; the film is strained by +3.9% and −2.8% in the plane and +0.7% along its normal", "values": {"work_of_separation_J_per_m2": 3.1, "shortest_distance_across_A": 2.82, "contact_potential_eV": -0.85}, "standard_errors": {"work_of_separation_J_per_m2": 0.07, "contact_potential_eV": 0.06, "shortest_distance_across_A": 0.03}, "definitions": {"work_of_separation_J_per_m2": "The energy to part the interface into two relaxed slabs, with the film still strained.", "shortest_distance_across_A": "The shortest distance between an atom of the substrate and one of the film.", "contact_potential_eV": "The film's work function less the substrate's, on the bare faces that join.", "standard_errors": "Rough allowances for tied endings, a field in a slab, charge in r²SCAN's bands or a semimetal's gap on the k-mesh. They aren't statistical, and leave out the method's own error."}, "search": ["the learned potential PET-MAD, with D3's dispersion, relaxed 48 placings of 3 pairs of endings, and has a work of separation of 3.57 J/m² for this one", "CuAl ends, before relaxing and in one cell of its face, in Al, CuAl at 0.9 Å, Al at 1.3 Å, Cu₃Al at 2.1 Å"], "other_endings": ["in the same DFT with CuAl ending in CuAl, Al at 0.5 Å, Cu₃Al at 1.3 Å, Al at 2.1 Å, which ranks 0.10 J/m² behind: contact potential −0.98 eV and work of separation 2.97 J/m², with a bare work function of 4.53 eV for CuAl and Pa–Cu nearest across (its joined cell's furthest atom, of Al, moved 0.77 Å)", "in the same DFT with CuAl ending in Cu, Al at 0.3 Å, Cu₃Al at 1.1 Å, Al at 1.9 Å, which ranks 0.14 J/m² behind: contact potential −0.83 eV and work of separation 2.96 J/m², with a bare work function of 4.37 eV for CuAl and Pa–Cu nearest across (its joined cell's furthest atom, of Al, moved 1.35 Å; less sure, for a rearranged joined cell)", "another pair of endings ties with the first, in this ranking or in the potential's alone, so its values could have come first"], "bonding": "shortest distance across 2.82 Å (Pa–Cu, the film's atom first); contacts within 1.17 times their covalent radii and 0.7 Å of both atoms' shortest: Pa–Cu 10.1 per nm² at 2.82–3.14 Å, Pa–Al 37.7 per nm² at 2.97–3.48 Å", "structure": {"cell_A": [[4.062, 0.0, 0.0], [0.0, 9.795, 0.0], [0.0, 0.0, 38.4]], "symbols": "Cu Al Cu Cu Al Cu Al Cu Al Al Cu Al Cu Cu Al Cu Al Cu Al Al Cu Al Cu Cu Al Cu Al Cu Al Al Cu Al Cu Cu Al Cu Al Cu Al Al Pa Pa Pa Pa Pa Pa Pa Pa Pa Pa Pa Pa Pa Pa Pa Pa Pa Pa Pa Pa", "substrate_atoms": 40, "positions_from_the_learned_potential_A": [[2.03, 6.04, 6.84], [2.03, 8.54, 7.35], [0.0, 7.26, 7.64], [4.06, 9.78, 7.89], [4.06, 4.83, 7.53], [0.0, 2.51, 8.12], [2.03, 1.27, 8.49], [2.03, 3.86, 8.71], [2.03, 6.32, 9.19], [4.06, 8.22, 9.85], [4.06, 1.04, 10.14], [0.0, 3.77, 10.31], [2.03, 2.4, 10.98], [2.03, 4.89, 11.19], [2.03, 0.01, 11.11], [2.03, 7.44, 11.36], [0.0, 6.12, 11.95], [0.0, 8.75, 12.26], [0.0, 1.55, 12.47], [2.03, 3.39, 13.23], [2.03, 5.98, 13.44], [2.03, 8.61, 13.75], [4.06, 7.29, 14.37], [4.06, 0.04, 14.59], [0.0, 4.91, 14.55], [4.06, 2.52, 14.7], [2.03, 1.14, 15.54], [2.03, 3.82, 15.58], [2.03, 6.56, 15.78], [0.0, 8.34, 16.61], [0.0, 1.01, 17.11], [4.06, 3.68, 17.09], [2.03, 2.38, 17.87], [2.02, 5.02, 17.64], [2.03, 0.06, 18.87], [2.03, 7.47, 17.99], [0.0, 5.9, 18.84], [0.0, 8.39, 19.05], [0.0, 2.13, 19.42], [2.06, 4.1, 19.78], [0.2, 8.44, 31.56], [0.22, 6.03, 29.17], [0.26, 8.83, 26.67], [3.98, 6.95, 23.98], [0.06, 4.42, 21.98], [2.23, 1.09, 31.56], [2.25, 8.47, 29.17], [2.29, 1.48, 26.67], [1.95, 8.99, 24.14], [2.02, 7.03, 20.97], [0.2, 3.54, 31.56], [0.22, 1.13, 29.17], [0.26, 3.93, 26.67], [3.98, 1.81, 24.44], [4.03, 9.6, 21.55], [2.23, 5.99, 31.56], [2.25, 3.58, 29.17], [2.29, 6.38, 26.67], [2.02, 4.35, 24.01], [2.02, 1.76, 21.7]], "relaxed_positions_A": [[2.03, 6.04, 6.84], [2.03, 8.54, 7.35], [0.0, 7.26, 7.64], [4.06, 9.78, 7.89], [4.06, 4.83, 7.53], [0.0, 2.51, 8.12], [2.03, 1.27, 8.49], [2.03, 3.86, 8.71], [2.03, 6.32, 9.19], [4.06, 8.22, 9.85], [4.06, 1.04, 10.14], [0.0, 3.77, 10.31], [2.03, 2.4, 10.98], [2.03, 4.89, 11.19], [2.03, 0.01, 11.11], [2.03, 7.44, 11.36], [0.0, 6.12, 11.95], [0.0, 8.75, 12.26], [0.0, 1.55, 12.47], [2.03, 3.39, 13.23], [2.03, 5.98, 13.44], [2.03, 8.61, 13.75], [4.06, 7.31, 14.39], [4.06, 0.04, 14.6], [0.0, 4.92, 14.58], [4.06, 2.51, 14.7], [2.03, 1.16, 15.55], [2.03, 3.8, 15.6], [2.03, 6.6, 15.78], [0.0, 8.34, 16.66], [0.0, 1.02, 17.09], [4.06, 3.67, 17.13], [2.03, 2.36, 17.89], [2.03, 5.05, 17.63], [2.03, 0.07, 18.95], [2.03, 7.46, 18.04], [0.0, 5.96, 18.88], [0.0, 8.43, 19.08], [0.0, 2.07, 19.45], [2.04, 4.12, 19.75], [-0.06, 8.42, 31.36], [-0.04, 6.01, 28.97], [-0.0, 8.81, 26.47], [4.06, 6.87, 23.92], [0.01, 4.51, 21.88], [1.97, 1.07, 31.36], [1.99, 8.45, 28.97], [2.03, 1.46, 26.47], [2.03, 9.14, 24.05], [2.03, 7.11, 21.07], [-0.06, 3.52, 31.36], [-0.04, 1.11, 28.97], [-0.0, 3.91, 26.47], [4.06, 1.86, 24.13], [4.06, 9.58, 21.66], [1.97, 5.97, 31.36], [1.99, 3.56, 28.97], [2.03, 6.36, 26.47], [2.03, 4.39, 24.04], [2.04, 1.89, 21.73]], "largest_force_eV_per_A": 0.079}, "run_times": ["structure search with the learned potential PET-MAD and D3 (60 atoms): 170 s on 16 vCPUs (AMD EPYC).", "r²SCAN+rVV10 relaxation of a slab in our DFT code, 6 runs (20 to 60 atoms): 564 to 3,352 s each on 16 vCPUs (AMD EPYC, Intel Xeon).", "r²SCAN+rVV10 single point of a slab in our DFT code, 4 runs (20 to 60 atoms): 86 to 1,271 s each on 16 vCPUs (AMD EPYC, Intel Xeon).", "r²SCAN+rVV10 relaxation of a slab in our DFT code, 3 runs (40 atoms): 44 to 70 s each on 16 vCPUs (AMD EPYC).", "r²SCAN+rVV10 single point of a slab in our DFT code, 3 runs (40 atoms): 46 to 55 s each on 16 vCPUs (AMD EPYC)."]}